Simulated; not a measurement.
{"formula": "La6As2TeSe3", "space_group": "C2/m", "property": "Bader charges", "method": {"name": "r²SCAN+rVV10, with Bader's analysis of the density", "program": "our DFT code", "known_error": "In our tests on over 100 crystals, our DFT code's and VASP's mean charges of an element differed by 0.01 e in the median, and by about 0.3 e at most, in perchlorates, where our DFT code's match a calculation with all the electrons."}, "notes": ["A Bader charge is not an oxidation state: in a salt it's usually smaller, and in an alloy it also counts how the atoms share the space.", "Our own script averages the atoms' charges, and gives any maximum of the density on a bond between two like atoms of a non-metal or metalloid to those atoms.", "Electrons between the atoms, as in an electride, count as an atom's unless the density has a maximum there.", "The values leave out spin–orbit coupling."], "structure": {"cell": {"a": 19.01, "b": 4.363, "c": 8.751, "beta": 102.92}, "sites": [["La", "4i", 0.1694, 0, 0.5787], ["La", "4i", 0.1729, 0, 0.0947], ["La", "4i", 0.4962, 0, 0.7336], ["As", "4i", 0.333, 0, 0.6667], ["Te", "2a", 0, 0, 0], ["Se", "2c", 0, 0, 0.5], ["Se", "4i", 0.3365, 0, 0.167]], "relaxed_in": "r²SCAN+rVV10", "starting_structure": "a calculated one from the Alexandria database"}, "values": {"mean_charges_e": {"La": 1.58, "As": -1.82, "Te": -1.39, "Se": -1.48}, "mean_basin_volumes_Å3": {"La": 23.6, "As": 35.3, "Te": 40.0, "Se": 33.9}}, "ground_state": {"method": "r²SCAN+rVV10", "program": "our DFT code", "energy_above_hull_meV_per_atom": 17, "magnetic_order": "none"}, "run_times": {"this_property": ["Our DFT code, r²SCAN+rVV10 single point with Bader charges (12 atoms, 288 k-points): 29 s on 16 vCPUs (AMD EPYC)."]}}